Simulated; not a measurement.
{"formula": "MgHg2CdSe4", "space_group": "I-42m", "property": "quasiparticle band gap", "method": {"name": "G₀W₀ from r²SCAN, without phonons or spin–orbit coupling, but for the values that name the coupling", "program": "dft", "known_error": "In our tests on 16 semiconductors with heavy atoms, none an oxide, G₀W₀ from r²SCAN missed the measured band gap by 0.2 eV on average without spin–orbit coupling, and by 0.13 with it."}, "notes": ["For the gap with spin–orbit coupling, each band edge is moved as the coupling moves it in r²SCAN.", "The DFT code gives the quasiparticle levels, and our own scripts extrapolate them in plane waves and k-points and interpolate them onto a denser mesh of k-points."], "values": {"band_gap_eV": 1.31, "gap_type": "direct", "valence_top_at": "Γ", "conduction_bottom_at": "Γ", "least_direct_gap_eV": 1.31, "numerical_error_eV": 0.07, "quasiparticle_weight_at_valence_top": 0.75, "quasiparticle_weight_at_conduction_bottom": 0.78, "gap_between_the_same_states_in_r²SCAN_eV": 0.68, "gap_between_the_same_states_with_bare_exchange_eV": 5.8, "band_gap_with_spin_orbit_eV": 1.21, "least_direct_gap_with_spin_orbit_eV": 1.21}, "structure": {"cell": {"a": 6.097, "c": 12.075}, "sites": [["Mg", "2a", 0, 0, 0], ["Hg", "4d", 0, 0.5, 0.25], ["Cd", "2b", 0, 0, 0.5], ["Se", "8i", 0.2445, 0.2445, 0.1208]], "relaxed_in": "r²SCAN+rVV10", "starting_structure": "a calculated one from the Alexandria database"}, "ground_state": {"method": "r²SCAN+rVV10", "program": "dft", "energy_above_hull_meV_per_atom": 28, "band_gap_eV": 0.64, "band_gap_with_spin_orbit_eV": 0.55, "magnetic_order": "none"}, "notes_on_the_results": {"notes": ["G₀W₀ starts from r²SCAN without rVV10, whose gap on this structure is 0.68 eV.", "On 128 k-points, with the screening and the empty bands cut off at 100 eV, G₀W₀'s gap is an unconverged 1.13 eV. Extrapolating the mesh, from 64 and 128 points, changes that by +0.06 eV. Extrapolating the basis, by runs with harder PAW files and cutoffs of up to 260 eV on a coarser mesh, and by a remainder that is fitted to higher cutoffs in small cells, changes it by +0.12 eV. The numerical error is about ±0.07 eV, mostly from the k-mesh."]}, "run_times": {"this_property": ["G₀W₀@r²SCAN quasiparticle energies with their ground state, 4 runs (8 atoms): from 7 s (4 k-points, 577 bands, 100 eV screening cutoff) to 30 s (32 k-points, 577 bands, 100 eV screening cutoff) on 4 vCPUs (AMD EPYC), summing to 66 s.", "G₀W₀@r²SCAN quasiparticle energies with their ground state, 2 runs (8 atoms): 26 s (4×4×4 k-mesh, 577 bands, 100 eV screening cutoff) and 30 s (4 k-points, 2,204 bands, 260 eV screening cutoff) on 16 vCPUs (AMD EPYC).", "G₀W₀@r²SCAN quasiparticle energies with their ground state (8 atoms, 128 k-points, 577 bands, 100 eV screening cutoff): 47 s on 60 vCPUs (AMD EPYC).", "r²SCAN+rVV10 single point with band energies, 2 runs (8 atoms, 5×5×5 k-mesh): 11 s (bands at 10 k-points) and 12 s (bands at 9 k-points) on 4 vCPUs.", "r²SCAN single point, 2 runs (8 atoms): 12 s (75 k-points) and 21 s (200 k-points) on 4 vCPUs (Intel Xeon).", "r²SCAN single point with band energies, 2 runs (8 atoms, 5×5×5 k-mesh): 14 s (bands at 70 k-points) and 19 s (bands at 3 k-points) on 4 vCPUs.", "r²SCAN+SOC single point with band energies (8 atoms, 75 k-points, with a search for the band edges over many further k-points): 3 s on one H100 GPU.", "Together these used 72 vCPU-minutes and 3 s of an H100."]}}